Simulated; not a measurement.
{"formula": "Zr2Pt2Zn15", "space_group": "R-3m", "property": "plasma frequency and Fermi velocity", "method": {"name": "r²SCAN", "program": "The DFT code and BoltzTraP2 26.3.1", "known_error": "In our tests on 28 metals, its plasma frequencies missed the measured ones by 13% in the median and were mostly too high, most of all in the magnets Fe and FeSn, at 1.7 and 2.6 times the measured."}, "notes": ["BoltzTraP2 interpolated the bands from 1794 irreducible k-points. The sums over the Fermi surface are at 300 K, without spin–orbit coupling. The plasma frequency is Drude's, unscreened. All electrons are taken to have one mean free path λ, which isn't calculated. Correlations that make electrons heavier are left out."], "values": {"plasma_frequency_eV": 3.33, "rms_fermi_velocity_1e5_m_per_s": 4.56, "resistivity_times_mean_free_path_1e-16_ohm_m2": 22.8, "lowest_plasma_frequency_eV": 3.18, "highest_plasma_frequency_eV": 3.62, "resistivity_times_mean_free_path_along_best_axis_1e-16_ohm_m2": 20.3, "resistivity_times_mean_free_path_along_worst_axis_1e-16_ohm_m2": 24.4}, "structure": {"cell": {"a": 8.728, "c": 12.8}, "sites": [["Zr", "6c", 0, 0, 0.3386], ["Pt", "6c", 0, 0, 0.1149], ["Zn", "9d", 0.5, 0, 0.5], ["Zn", "18f", 0.2912, 0, 0], ["Zn", "18h", 0.161, 0.839, 0.4828]], "relaxed_in": "r²SCAN", "starting_structure": "a calculated one from the Alexandria database"}, "ground_state": {"method": "r²SCAN", "program": "dft", "energy_above_hull_meV_per_atom": 38, "magnetic_order": "none"}, "notes_on_the_results": {"notes": ["The plasma frequency is 3.18 eV in the ab plane and 3.62 along c, with a root mean square of 3.33. On their own k-mesh, these sums have 0.30 states per eV and atom at the Fermi level.", "The resistivity times λ is 24.4 × 10⁻¹⁶ Ω m² in the ab plane and 20.3 along c, with a harmonic mean of 22.8."]}, "run_times": {"this_property": ["r²SCAN single point with band energies, 10 runs (19 atoms, 175 k-points): from 14 s (bands at 44 k-points) to 2.1 min (bands at 897 k-points) on 16 vCPUs (Intel Xeon), summing to 12 min.", "BoltzTraP2, band interpolation and Boltzmann transport, 5 runs (19 atoms, 6 bands): from 3 s (44 irreducible k-points) to 18 s (1,794 irreducible k-points) on 4 vCPUs (AMD EPYC), summing to 34 s.", "Together these used 3.1 vCPU-hours."]}}